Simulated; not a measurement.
{"material": "KTaO₃/K₀.₅Ag₀.₅TaO₃ on KTaO₃(001)", "family": "junctions of perovskite oxides", "design": {"substrate": "KTaO3", "face": "001", "first": "KTaO3", "second": "K0.5Ag0.5TaO3"}, "junction": "KTaO₃/K₀.₅Ag₀.₅TaO₃ on KTaO₃(001)", "structure": "perovskite", "substrate": "KTaO₃", "face": "(001)", "method": {"program": "dft", "version": "0.2.0 for most permittivities and relaxations of superlattices", "settings": "PAW at 520 eV. Each layer is relaxed in r²SCAN as a strained bulk crystal. Its band edges are those of a dielectric-dependent hybrid, which is PBE0 with its share of exact exchange set once to the inverse of the layer's electronic permittivity in r²SCAN. r²SCAN adds the shifts from a finer k-mesh and from spin–orbit coupling. The potentials at the atoms of an r²SCAN superlattice line up the two layers, whose middles are held while the interfaces relax, and the barriers are the mean of its two interfaces'."}, "check_against_measurements": {"summary": "The barrier for holes was compared with five measured junctions (Schafranek et al., 2011; Treske et al., 2015; Baniecki et al., 2017; Kim et al., 2019; Hoffmann et al., 2026), which are too few for a verdict. Two of the five are photoemission values that their authors think 0.3 and 0.4 eV too small, and two more junctions were left out since laboratories disagree. Its mean error was 0.58 eV in a value, more than the measured values' mean size of 0.34 eV, and 0.43 eV in a change between two junctions, which beats predicting no change (0.73 eV) only through one of the five. Two barriers calculated as 1.1 eV were measured as 0.16 and 0.30 eV, and one calculated as −0.54 eV as 0.15 eV. HSE06, which hadn't been chosen beforehand, did better on the same five, with 0.37 eV in a value and 0.16 eV in a change. The barrier for electrons did worse than predicting no change, with a mean error of 1.2 eV on six junctions, whose values were derived from valence offsets and gaps, or from tunnelling fits that their authors call underestimates (Kim et al., 2017 and 2019; Cho et al., 2021). Alloys and the gaps are unchecked.", "properties": {"barrier for holes": {"bar": "missed, with too few cases, an error in a change of 0.43 eV, against a bar of 0.35 and 0.73 for predicting no change, and an error in a value of 0.58 eV, against a bar of 0.17", "least_change_taken_as_resolved": "0.75 eV"}}, "failed": {"barrier for electrons": "an error in a change of 0.83 eV, against a bar of 0.13 and 0.27 for predicting no change"}}, "warnings": "An alloy is one small ordered cell, the interfaces are undoped, and the atoms don't vibrate. Whether a layer could be grown, or would relax its strain, separate or take another structure, is untested. Each bulk layer keeps a centre of inversion, so a ferroelectric is calculated unpolarised. The superlattice's free planes can polarise. In five junctions with a titanate, barring their moves in the plane changed the r²SCAN line-up by up to 0.05 eV. Relaxed in the DFT code's r²SCAN, eleven alloys' lattice constants lay from 0.1% below to 0.8% above the interpolated ones, so an alloy's strains can be out by that much. Two B cations in equal amounts are in rock-salt order, whose gap may be far from a random alloy's. The layers share an AO plane at one interface and a BO₂ plane at the other, and the barriers are the mean of the two. Those planes leave no charge even where the cations' valences differ, so any electron gas is left out.", "definitions": "The barrier for electrons is the second layer's conduction edge less the first's, and that for holes is the first's valence edge less the second's. Of the four methods, the last is the result, and the only one that the check against measurements speaks of. The substrate only sets the lattice in the plane. Strain is positive under tension, against a lattice that in an alloy is interpolated linearly between calculated ones.", "barriers_from_the_first_layer_into_the_second_eV": {"r²SCAN": {"electrons": 0.103, "holes": -0.173}, "HSE06": {"electrons": 0.117, "holes": -0.173}, "dielectric-dependent hybrid": {"electrons": 0.076, "holes": -0.266}, "that hybrid with spin–orbit coupling": {"electrons": 0.076, "holes": -0.275}}, "calculated_alignment": "between straddling and staggered, as one barrier is under 0.1 eV", "layers": [{"material": "KTaO₃", "is_an_ordered_model_of_an_alloy": false, "strains_along_the_cell_vectors_in_the_plane_percent": [0.0, 0.0], "principal_strains_in_the_plane_percent": [0.0, 0.0], "strain_along_the_growth_percent": -0.0, "mean_bonds_A": {"Ta–O": 1.995}, "mean_B_O_B_angles_degrees": {"in the plane": 180.0, "across the plane": 180.0}, "electronic_permittivity_r2scan": 4.91, "share_of_exact_exchange": 0.204, "orbitals_of_the_edges_r2scan": {"valence": {"O 2p": 1.0}, "conduction": {"Ta 5d": 1.0}}, "gap_eV": {"r²SCAN": 2.626, "HSE06": 3.579, "dielectric-dependent hybrid": 3.922, "that hybrid with spin–orbit coupling": 3.775}, "structure_before_relaxing_A": {"symbols": ["O", "O", "O", "O", "O", "O", "O", "O", "O", "O", "O", "O", "Ta", "Ta", "Ta", "Ta", "K", "K", "K", "K"], "cell": [[5.643, 0.0, 0.0], [0.0, 5.643, 0.0], [0.0, 0.0, 7.98]], "positions": [[1.269675, 1.551825, -0.19951], [4.091175, 1.269675, 0.19951], [1.551825, 4.373325, -0.19951], [4.373325, 4.091175, 0.19951], [0.282136, 0.0, 1.995], [2.539364, 2.8215, 1.995], [1.269675, 1.551825, 4.18951], [4.091175, 1.269675, 3.79049], [1.551825, 4.373325, 4.18951], [4.373325, 4.091175, 3.79049], [-0.282136, 0.0, 5.985], [3.103636, 2.8215, 5.985], [0.0, 0.0, 0.0], [2.8215, 2.8215, 0.0], [0.0, 0.0, 3.99], [2.8215, 2.8215, 3.99], [2.8215, 0.0, 1.995], [0.0, 2.8215, 1.995], [2.8215, 0.0, 5.985], [0.0, 2.8215, 5.985]]}, "structure_after_relaxing_A": {"symbols": ["O", "O", "O", "O", "O", "O", "O", "O", "O", "O", "O", "O", "Ta", "Ta", "Ta", "Ta", "K", "K", "K", "K"], "cell": [[5.643, 0.0, 0.0], [0.0, 5.643, 0.0], [0.0, 0.0, 7.979833]], "positions": [[1.410542, 1.410984, 7.979311], [4.232042, 1.410516, 0.000522], [1.410958, 4.232484, 7.979311], [4.232458, 4.232016, 0.000522], [0.000791, -5.2e-05, 1.994958], [2.820709, 2.821448, 1.994958], [1.410542, 1.410984, 3.990439], [4.232042, 1.410516, 3.989395], [1.410958, 4.232484, 3.990439], [4.232458, 4.232016, 3.989395], [5.642209, 5.2e-05, 5.984875], [2.822291, 2.821552, 5.984875], [0.0, -0.0, 0.0], [2.8215, 2.8215, 0.0], [0.0, -0.0, 3.989917], [2.8215, 2.8215, 3.989917], [2.821659, -0.000217, 1.994958], [-0.000159, 2.821283, 1.994958], [2.821341, 0.000217, 5.984875], [0.000159, 2.821717, 5.984875]]}}, {"material": "K₀.₅Ag₀.₅TaO₃", "is_an_ordered_model_of_an_alloy": true, "strains_along_the_cell_vectors_in_the_plane_percent": [0.8, 0.8], "principal_strains_in_the_plane_percent": [0.8, 0.8], "strain_along_the_growth_percent": 0.22, "mean_bonds_A": {"Ta–O": 1.991}, "mean_B_O_B_angles_degrees": {"in the plane": 179.9, "across the plane": 179.9}, "electronic_permittivity_r2scan": 5.32, "share_of_exact_exchange": 0.188, "orbitals_of_the_edges_r2scan": {"valence": {"O 2p": 0.832, "Ag 4d": 0.167}, "conduction": {"Ta 5d": 0.98, "Ag 4d": 0.019}}, "gap_eV": {"r²SCAN": 2.556, "HSE06": 3.523, "dielectric-dependent hybrid": 3.732, "that hybrid with spin–orbit coupling": 3.576}, "structure_before_relaxing_A": {"symbols": ["O", "O", "O", "O", "O", "O", "O", "O", "O", "O", "O", "O", "Ta", "Ta", "Ta", "Ta", "K", "Ag", "K", "Ag"], "cell": [[5.643, 0.0, 0.0], [0.0, 5.643, 0.0], [0.0, 0.0, 7.879059]], "positions": [[1.269675, 1.551825, -0.196971], [4.091175, 1.269675, 0.196971], [1.551825, 4.373325, -0.196971], [4.373325, 4.091175, 0.196971], [0.282158, 0.0, 1.969765], [2.539342, 2.8215, 1.969765], [1.269675, 1.551825, 4.1365], [4.091175, 1.269675, 3.742559], [1.551825, 4.373325, 4.1365], [4.373325, 4.091175, 3.742559], [-0.282158, 0.0, 5.909294], [3.103658, 2.8215, 5.909294], [0.0, 0.0, 0.0], [2.8215, 2.8215, 0.0], [0.0, 0.0, 3.939529], [2.8215, 2.8215, 3.939529], [2.8215, 0.0, 1.969765], [0.0, 2.8215, 1.969765], [2.8215, 0.0, 5.909294], [0.0, 2.8215, 5.909294]]}, "structure_after_relaxing_A": {"symbols": ["O", "O", "O", "O", "O", "O", "O", "O", "O", "O", "O", "O", "Ta", "Ta", "Ta", "Ta", "K", "Ag", "K", "Ag"], "cell": [[5.643, 0.0, 0.0], [0.0, 5.643, 0.0], [0.0, 0.0, 7.934415]], "positions": [[1.412624, 1.408872, 7.932573], [4.232985, 1.411479, 0.001089], [1.410015, 4.231521, 7.933325], [4.230376, 4.234128, 0.001841], [0.00142, 0.000384, 1.983604], [2.819032, 2.821219, 1.983604], [1.412624, 1.408872, 3.969049], [4.232985, 1.411479, 3.966118], [1.410015, 4.231521, 3.968297], [4.230376, 4.234128, 3.965366], [5.64158, -0.000384, 5.950811], [2.823968, 2.821781, 5.950811], [-0.0, -0.0, -0.0], [2.8215, 2.8215, -0.0], [-0.0, -0.0, 3.967207], [2.8215, 2.8215, 3.967207], [2.821121, 0.000383, 1.983604], [-0.000274, 2.82103, 1.983604], [2.821879, -0.000383, 5.950811], [0.000274, 2.82197, 5.950811]]}}], "superlattice": {"thicknesses_A": {"K₀.₅Ag₀.₅TaO₃": 21.8, "KTaO₃": 25.9}, "atoms_held": [1, 3, 6, 8, 11, 14, 17, 20, 23, 26, 29, 31, 34, 36, 39, 42, 45, 48, 51, 53, 56, 59, 63, 66, 70, 73, 76, 79, 82, 85, 89, 92, 95, 98, 102, 105, 108, 111, 115, 118], "structure_before_relaxing_A": {"symbols": ["O", "O", "O", "O", "O", "O", "O", "O", "O", "O", "O", "O", "O", "O", "O", "O", "O", "O", "O", "O", "O", "O", "O", "O", "O", "O", "O", "O", "O", "O", "O", "O", "O", "Ta", "Ta", "Ta", "Ta", "Ta", "Ta", "Ta", "Ta", "Ta", "Ta", "Ta", "K", "K", "K", "Ag", "Ag", "Ag", "K", "K", "Ag", "Ag", "Ag", "O", "O", "O", "O", "O", "O", "O", "O", "O", "O", "O", "O", "O", "O", "O", "O", "O", "O", "O", "O", "O", "O", "O", "O", "O", "O", "O", "O", "O", "O", "O", "O", "O", "O", "O", "O", "O", "O", "O", "Ta", "Ta", "Ta", "Ta", "Ta", "Ta", "Ta", "Ta", "Ta", "Ta", "Ta", "Ta", "Ta", "K", "K", "K", "K", "K", "K", "K", "K", "K", "K", "K", "K", "K"], "cell": [[5.643, 0.0, 0.0], [0.0, 5.643, 0.0], [0.0, 0.0, 47.754098]], "positions": [[1.412624, 1.408872, 47.752257], [1.412624, 1.408872, 7.932573], [1.412624, 1.408872, 15.866988], [4.232985, 1.411479, 7.935504], [4.232985, 1.411479, 15.869919], [1.410015, 4.231521, 47.753009], [1.410015, 4.231521, 7.933325], [1.410015, 4.231521, 15.86774], [4.230376, 4.234128, 7.936256], [4.230376, 4.234128, 15.870671], [0.00142, 0.000384, 1.983604], [0.00142, 0.000384, 9.918019], [0.00142, 0.000384, 17.852434], [2.819032, 2.821219, 1.983604], [2.819032, 2.821219, 9.918019], [2.819032, 2.821219, 17.852434], [1.412624, 1.408872, 3.969049], [1.412624, 1.408872, 11.903464], [1.412624, 1.408872, 19.837879], [4.232985, 1.411479, 3.966118], [4.232985, 1.411479, 11.900533], [4.232985, 1.411479, 19.834948], [1.410015, 4.231521, 3.968297], [1.410015, 4.231521, 11.902712], [1.410015, 4.231521, 19.837127], [4.230376, 4.234128, 3.965366], [4.230376, 4.234128, 11.899781], [4.230376, 4.234128, 19.834196], [5.64158, 5.642616, 5.950811], [5.64158, 5.642616, 13.885226], [2.823968, 2.821781, 5.950811], [2.823968, 2.821781, 13.885226], [2.823968, 2.821781, 21.819641], [-0.0, -0.0, 0.0], [-0.0, -0.0, 7.934415], [-0.0, -0.0, 15.86883], [2.8215, 2.8215, 7.934415], [2.8215, 2.8215, 15.86883], [-0.0, -0.0, 3.967207], [-0.0, -0.0, 11.901622], [-0.0, -0.0, 19.836037], [2.8215, 2.8215, 3.967207], [2.8215, 2.8215, 11.901622], [2.8215, 2.8215, 19.836037], [2.821121, 0.000383, 1.983604], [2.821121, 0.000383, 9.918019], [2.821121, 0.000383, 17.852434], [5.642726, 2.82103, 1.983604], [5.642726, 2.82103, 9.918019], [5.642726, 2.82103, 17.852434], [2.821879, 5.642617, 5.950811], [2.821879, 5.642617, 13.885226], [0.000274, 2.82197, 5.950811], [0.000274, 2.82197, 13.885226], [0.000274, 2.82197, 21.819641], [1.410542, 1.410984, 23.814077], [1.410542, 1.410984, 31.79391], [1.410542, 1.410984, 39.773743], [4.232042, 1.410516, 23.815121], [4.232042, 1.410516, 31.794954], [4.232042, 1.410516, 39.774787], [4.232042, 1.410516, 0.000522], [1.410958, 4.232484, 23.814077], [1.410958, 4.232484, 31.79391], [1.410958, 4.232484, 39.773743], [4.232458, 4.232016, 23.815121], [4.232458, 4.232016, 31.794954], [4.232458, 4.232016, 39.774787], [4.232458, 4.232016, 0.000522], [0.000791, 5.642948, 25.809557], [0.000791, 5.642948, 33.78939], [0.000791, 5.642948, 41.769223], [2.820709, 2.821448, 25.809557], [2.820709, 2.821448, 33.78939], [2.820709, 2.821448, 41.769223], [1.410542, 1.410984, 27.805038], [1.410542, 1.410984, 35.784871], [1.410542, 1.410984, 43.764704], [4.232042, 1.410516, 27.803994], [4.232042, 1.410516, 35.783827], [4.232042, 1.410516, 43.76366], [1.410958, 4.232484, 27.805038], [1.410958, 4.232484, 35.784871], [1.410958, 4.232484, 43.764704], [4.232458, 4.232016, 27.803994], [4.232458, 4.232016, 35.783827], [4.232458, 4.232016, 43.76366], [5.642209, 5.2e-05, 21.819641], [5.642209, 5.2e-05, 29.799474], [5.642209, 5.2e-05, 37.779307], [5.642209, 5.2e-05, 45.75914], [2.822291, 2.821552, 29.799474], [2.822291, 2.821552, 37.779307], [2.822291, 2.821552, 45.75914], [-0.0, -0.0, 23.814599], [-0.0, -0.0, 31.794432], [-0.0, -0.0, 39.774265], [2.8215, 2.8215, 23.814599], [2.8215, 2.8215, 31.794432], [2.8215, 2.8215, 39.774265], [2.8215, 2.8215, -0.0], [-0.0, -0.0, 27.804516], [-0.0, -0.0, 35.784349], [-0.0, -0.0, 43.764182], [2.8215, 2.8215, 27.804516], [2.8215, 2.8215, 35.784349], [2.8215, 2.8215, 43.764182], [2.821659, 5.642783, 25.809557], [2.821659, 5.642783, 33.78939], [2.821659, 5.642783, 41.769223], [5.642841, 2.821283, 25.809557], [5.642841, 2.821283, 33.78939], [5.642841, 2.821283, 41.769223], [2.821341, 0.000217, 21.819641], [2.821341, 0.000217, 29.799474], [2.821341, 0.000217, 37.779307], [2.821341, 0.000217, 45.75914], [0.000159, 2.821717, 29.799474], [0.000159, 2.821717, 37.779307], [0.000159, 2.821717, 45.75914]]}, "structure_after_relaxing_A": {"symbols": ["O", "O", "O", "O", "O", "O", "O", "O", "O", "O", "O", "O", "O", "O", "O", "O", "O", "O", "O", "O", "O", "O", "O", "O", "O", "O", "O", "O", "O", "O", "O", "O", "O", "Ta", "Ta", "Ta", "Ta", "Ta", "Ta", "Ta", "Ta", "Ta", "Ta", "Ta", "K", "K", "K", "Ag", "Ag", "Ag", "K", "K", "Ag", "Ag", "Ag", "O", "O", "O", "O", "O", "O", "O", "O", "O", "O", "O", "O", "O", "O", "O", "O", "O", "O", "O", "O", "O", "O", "O", "O", "O", "O", "O", "O", "O", "O", "O", "O", "O", "O", "O", "O", "O", "O", "O", "Ta", "Ta", "Ta", "Ta", "Ta", "Ta", "Ta", "Ta", "Ta", "Ta", "Ta", "Ta", "Ta", "K", "K", "K", "K", "K", "K", "K", "K", "K", "K", "K", "K", "K"], "cell": [[5.643, 0.0, 0.0], [0.0, 5.643, 0.0], [0.0, 0.0, 47.754098]], "positions": [[1.411506, 1.410285, 47.754098], [1.412624, 1.408872, 7.932573], [1.412482, 1.409361, 15.867898], [4.232985, 1.411479, 7.935504], [4.232743, 1.410929, 15.870132], [1.411201, 4.232907, 47.75467], [1.410015, 4.231521, 7.933325], [1.410918, 4.232102, 15.868235], [4.230376, 4.234128, 7.936256], [4.231203, 4.233639, 15.870517], [0.000724, 0.000708, 1.984338], [0.00142, 0.000384, 9.918019], [0.001617, 0.000533, 17.854314], [2.820097, 2.821494, 1.984339], [2.819032, 2.821219, 9.918019], [2.820286, 2.821394, 17.854315], [1.412191, 1.409371, 3.970146], [1.412624, 1.408872, 11.903464], [1.412828, 1.409475, 19.837572], [4.232343, 1.410937, 3.968311], [4.232985, 1.411479, 11.900533], [4.232826, 1.411009, 19.835969], [1.410655, 4.232251, 3.969815], [1.410015, 4.231521, 11.902712], [1.411226, 4.232411, 19.837272], [4.230764, 4.233797, 3.967896], [4.230376, 4.234128, 11.899781], [4.231329, 4.233977, 19.835793], [5.641568, 5.64249, 5.950987], [5.64158, 5.642616, 13.885226], [2.823455, 2.821864, 5.950987], [2.823968, 2.821781, 13.885226], [2.823228, 2.821875, 21.823579], [0.000111, 0.000455, 0.002554], [0.0, 0.0, 7.934415], [0.000315, 2.7e-05, 15.869968], [2.8215, 2.8215, 7.934415], [2.821833, 2.821472, 15.869969], [-6.6e-05, 6e-05, 3.968059], [0.0, 0.0, 11.901622], [0.000598, 0.000268, 19.838921], [2.821521, 2.821582, 3.968058], [2.8215, 2.8215, 11.901622], [2.822014, 2.821716, 19.83892], [2.821467, 0.000183, 1.98254], [2.821121, 0.000383, 9.918019], [2.821805, 0.000186, 17.854185], [5.642896, 2.821653, 1.994373], [5.642726, 2.82103, 9.918019], [5.643313, 2.821398, 17.850378], [2.821582, 5.642975, 5.950929], [2.821879, 5.642617, 13.885226], [0.000145, 2.821749, 5.954812], [0.000274, 2.82197, 13.885226], [0.000547, 2.82191, 21.810143], [1.411707, 1.410547, 23.809643], [1.410542, 1.410984, 31.79391], [1.410899, 1.410689, 39.774822], [4.23217, 1.410376, 23.810259], [4.232042, 1.410516, 31.794954], [4.232388, 1.410868, 39.77517], [4.231921, 1.410621, 0.000906], [1.411722, 4.232939, 23.809781], [1.410958, 4.232484, 31.79391], [1.410728, 4.23222, 39.774824], [4.232148, 4.233089, 23.810354], [4.232458, 4.232016, 31.794954], [4.232192, 4.232384, 39.775183], [4.231985, 4.232798, 0.000979], [0.000398, 5.643185, 25.804923], [0.000791, 5.642948, 33.78939], [7.6e-05, 5.643032, 41.769719], [2.821787, 2.82162, 25.804923], [2.820709, 2.821448, 33.78939], [2.821655, 2.821504, 41.769719], [1.411026, 1.410726, 27.800193], [1.410542, 1.410984, 35.784871], [1.411042, 1.410718, 43.766141], [4.232614, 1.411021, 27.800065], [4.232042, 1.410516, 35.783827], [4.23261, 1.411082, 43.766285], [1.410708, 4.232129, 27.80017], [1.410958, 4.232484, 35.784871], [1.410653, 4.23214, 43.766088], [4.232302, 4.232436, 27.800031], [4.232458, 4.232016, 35.783827], [4.232243, 4.232502, 43.766245], [5.643046, 8.6e-05, 21.823583], [5.642787, 1.4e-05, 29.797676], [5.642209, 5.2e-05, 37.779307], [5.643053, 0.00023, 45.759946], [2.821846, 2.821527, 29.797675], [2.822291, 2.821552, 37.779307], [2.821516, 2.821904, 45.759945], [0.000396, 0.00023, 23.807906], [0.0, 0.0, 31.794432], [-1.6e-05, 3.3e-05, 39.775002], [2.822066, 2.821739, 23.807904], [2.8215, 2.8215, 31.794432], [2.82161, 2.821531, 39.775002], [2.821402, 2.821877, 0.002552], [0.000145, 8.1e-05, 27.801167], [0.0, 0.0, 35.784349], [0.000126, 0.000111, 43.765595], [2.821661, 2.821578, 27.801167], [2.8215, 2.8215, 35.784349], [2.821659, 2.82163, 43.765593], [2.821791, 5.643135, 25.807222], [2.821659, 5.642783, 33.78939], [2.821588, 5.64305, 41.77012], [5.643312, 2.821647, 25.79968], [5.642841, 2.821283, 33.78939], [5.643104, 2.821551, 41.770548], [2.822068, 0.000247, 21.826589], [2.82155, 4.9e-05, 29.797646], [2.821341, 0.000217, 37.779307], [2.821671, 0.000185, 45.758473], [0.000103, 2.82155, 29.797192], [0.000159, 2.821717, 37.779307], [5.9e-05, 2.821709, 45.76581]]}}, "run_times": ["r²SCAN relaxation of a strained layer in the DFT code, 4 runs (20 atoms): 20 to 51 s each on 16 vCPUs (AMD EPYC, Intel Xeon).", "r²SCAN bands and permittivity of a strained layer in the DFT code, 2 runs (20 atoms): 50 to 64 s each on 16 vCPUs (AMD EPYC).", "r²SCAN, HSE06, dielectric-dependent hybrid and spin–orbit levels of a strained layer in the DFT code, 2 runs (20 atoms): 105 to 138 s each on 16 vCPUs (AMD EPYC).", "r²SCAN relaxation of the superlattice (120 atoms): 150 s on 16 vCPUs (AMD EPYC)."]}